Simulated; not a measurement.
{"material": "Fm-3m HfC(100) on Pm-3m NbO(100)", "family": "joints between two conductors", "design": {"substrate": "NbO", "film": "HfC", "fit": 1}, "method": "One abrupt interface between two stoichiometric slabs in vacuum, at 0 K, with the film strained to the substrate. Indices are on the axes of each space group's standard setting. Each crystal was relaxed beforehand in r²SCAN+rVV10 in VASP. The learned potential PET-MAD ranked its faces and endings, and with D3 chose the arrangement, and but for magnetic metals and some other magnets set the film's thinning and inner displacements and each slab's far face, which DFT holds as they are. r²SCAN+rVV10 in our DFT code (PAW, 480 eV, dipole correction) relaxed up to 6 Å on each side of the interface, and the same atoms of each slab alone, for up to three pairs of endings. The values are those of the pair with the highest work of separation less the cost of its two cuts, which is the potential's less what the bare slabs gain in DFT.", "check_against_measurements": {"summary": "The works were compared with published values for 30 pairs. The 6 pairs of solid elements, whose values rest on estimated surface energies, were 0.27 J/m² off (root mean square), but the 24 of a metal on a carbide, nitride or boride, mostly measured as liquid drops and then raised by 28% (the median by which the solid metals' calculated surface energies exceed their liquids' measured surface tensions), were 1.3 J/m² too high on average, and their differences hardly beat predicting none (1.15 against 1.26 J/m²). The work functions of 41 faces, nearly all of elements, were 0.31 eV off, and 0.11 eV too low on average. Works between other compounds, and the distance, are unchecked. About a fifth of the library was added after this comparison: most of its magnets, ordered alloys and semimetals, every crystal of over 24 atoms, and those with Pr, Nd or a noble gas.", "properties": {"work of separation": {"bar": "missed, with an error in a change of 1.18 J/m², against a bar of 0.45 and 1.44 for predicting no change", "least_change_taken_as_resolved": "1.45 J/m²"}, "contact potential": {"bar": "missed, with an error in a change of 0.41 eV, against a bar of 0.30 and 0.82 for predicting no change", "least_change_taken_as_resolved": "0.45 eV"}}}, "warnings": ["Nothing tests how far the two crystals would react in time, or whether this interface could be grown. Other faces, endings or oxygen contents can give very different values."], "substrate": {"formula": "NbO", "space_group": "Pm-3m", "lattice_lengths_A": [4.208, 4.208, 4.208], "face": "(100)", "cells_in_the_ending": 1, "outer_planes_before_relaxing": "Nb₂O, NbO₂ at 2.1 Å", "on_the_relaxed_bare_face": "each element's outermost atom lies at a depth of 0.0 Å for O and 0.5 Å for Nb", "bare_work_function_eV": 3.04}, "film": {"formula": "HfC", "space_group": "Fm-3m", "lattice_lengths_A": [4.632, 4.632, 4.632], "face": "(100)", "cells_in_the_ending": 1, "outer_planes_before_relaxing": "HfC, HfC at 2.3 Å", "on_the_relaxed_bare_face": "each element's outermost atom lies at a depth of 0.0 Å for C and 0.1 Å for Hf", "note": "The lattice lengths are the unstrained crystal's, and the bare levels the strained film's.", "bare_work_function_eV": 4.29}, "fit": "8 cells of HfC(100) on 5 of NbO(100), with [010] along [012], in 88.6 Å² and 170 atoms; the film is strained by +1.6% and +1.6% in the plane and −0.4% along its normal", "values": {"work_of_separation_J_per_m2": 2.87, "shortest_distance_across_A": 2.22, "contact_potential_eV": 1.25}, "standard_errors": {}, "definitions": {"work_of_separation_J_per_m2": "The energy to part the interface into two relaxed slabs, with the film still strained.", "shortest_distance_across_A": "The shortest distance between an atom of the substrate and one of the film.", "contact_potential_eV": "The film's work function less the substrate's, on the bare faces that join."}, "search": ["the learned potential PET-MAD, with D3's dispersion, relaxed 32 placings of 2 pairs of endings, and has a work of separation of 3.06 J/m² for this one", "NbO ends, before relaxing and in one cell of its face, in Nb₂O, NbO₂ at 2.1 Å", "HfC ends, before relaxing and in one cell of its face, in HfC, HfC at 2.3 Å"], "other_endings": [], "bonding": "shortest distance across 2.22 Å (C–Nb, the film's atom first); contacts within 1.17 times their covalent radii and 0.7 Å of both atoms' shortest: C–Nb 15.8 per nm² at 2.22–2.64 Å, Hf–O 4.5 per nm² at 2.71–2.75 Å, Hf–Nb 9.0 per nm² at 2.80–2.81 Å", "structure": {"cell_A": [[4.208, 8.417, 0.0], [-8.417, 4.208, 0.0], [0.0, 0.0, 35.84]], "symbols": "Nb O O Nb Nb O Nb O O Nb Nb O Nb O O Nb Nb O Nb O O Nb Nb O Nb O O Nb Nb O Nb O O Nb Nb O Nb O O Nb Nb O Nb O O Nb Nb O Nb O O Nb Nb O Nb O O Nb Nb O Nb O O Nb Nb O Nb O O Nb Nb O Nb O O Nb Nb O Nb O O Nb Nb O Nb O O Nb Nb O Hf C Hf C Hf C Hf C Hf C Hf C Hf C Hf C Hf C Hf C Hf C Hf C Hf C Hf C Hf C Hf C Hf C Hf C Hf C Hf C Hf C Hf C Hf C Hf C Hf C Hf C Hf C Hf C Hf C Hf C Hf C Hf C Hf C Hf C Hf C Hf C Hf C Hf C Hf C Hf C", "substrate_atoms": 90, "positions_from_the_learned_potential_A": [[-2.11, 6.32, 7.02], [-2.11, 4.21, 6.89], [-4.22, 6.32, 6.89], [-4.21, 6.32, 8.91], [-2.11, 4.2, 8.91], [-4.21, 4.21, 9.08], [-2.11, 6.32, 11.18], [-2.12, 4.22, 11.1], [-4.21, 6.32, 11.1], [-4.23, 6.32, 13.22], [-2.1, 4.22, 13.22], [-4.21, 4.21, 13.24], [-2.14, 6.34, 15.32], [-2.03, 4.23, 15.32], [-4.22, 6.39, 15.32], [-4.49, 6.25, 17.49], [-2.17, 4.5, 17.49], [-4.21, 4.21, 16.97], [-2.11, 10.53, 7.02], [-2.11, 8.42, 6.89], [-4.22, 10.53, 6.89], [-4.21, 10.53, 8.91], [-2.11, 8.41, 8.91], [-4.21, 8.42, 9.08], [-2.11, 10.53, 11.18], [-2.12, 8.42, 11.1], [-4.21, 10.52, 11.1], [-4.16, 10.52, 13.19], [-2.11, 8.42, 13.22], [-4.22, 8.42, 13.22], [-2.07, 10.5, 15.32], [-2.11, 8.42, 15.34], [-4.2, 10.51, 15.29], [-4.3, 10.67, 17.36], [-2.1, 8.42, 17.58], [-4.11, 8.51, 17.35], [-6.31, 6.32, 7.02], [-6.32, 4.21, 6.89], [-0.01, 2.11, 6.89], [-0.0, 2.11, 8.91], [-6.32, 4.2, 8.91], [-0.0, 0.01, 9.08], [-6.32, 6.32, 11.18], [-6.32, 4.22, 11.1], [-0.01, 2.11, 11.1], [0.01, 2.11, 13.22], [-6.31, 4.18, 13.22], [-8.41, 4.21, 13.22], [-6.34, 6.28, 15.32], [-6.39, 4.2, 15.33], [-0.0, 2.11, 15.34], [0.01, 2.11, 17.58], [-6.25, 3.93, 17.49], [-0.09, 0.09, 17.36], [2.1, 6.32, 7.02], [2.1, 4.21, 6.89], [-0.01, 6.32, 6.89], [-0.0, 6.32, 8.91], [-6.32, 8.41, 8.91], [-0.0, 4.21, 9.08], [2.1, 6.32, 11.18], [2.09, 4.22, 11.1], [-0.01, 6.32, 11.1], [-0.04, 6.32, 13.2], [-6.32, 8.36, 13.2], [-0.01, 4.22, 13.22], [2.11, 6.32, 15.29], [2.08, 4.21, 15.3], [-0.01, 6.34, 15.3], [0.1, 6.17, 17.36], [-6.16, 8.52, 17.36], [0.1, 4.12, 17.37], [-2.11, 2.12, 7.02], [2.1, 8.42, 6.89], [-4.22, 2.11, 6.89], [-4.21, 2.11, 8.91], [2.1, 8.41, 8.91], [-0.0, 8.42, 9.08], [-2.11, 2.11, 11.18], [2.09, 8.42, 11.1], [-4.21, 2.11, 11.1], [-4.19, 2.11, 13.22], [2.11, 8.45, 13.19], [0.0, 8.43, 13.22], [-2.08, 2.14, 15.33], [2.12, 8.43, 15.3], [0.01, 10.45, 15.32], [-3.92, 2.17, 17.49], [1.96, 8.31, 17.36], [-0.09, 8.33, 17.36], [3.16, 8.43, 28.88], [-3.15, 11.58, 28.95], [-3.15, 11.58, 26.63], [3.16, 8.42, 26.68], [3.16, 8.43, 24.36], [-3.15, 11.58, 24.36], [-3.16, 11.57, 22.1], [3.16, 8.4, 22.04], [3.3, 8.44, 19.84], [-3.13, 11.55, 19.55], [1.06, 4.22, 28.88], [-5.26, 7.37, 28.95], [-5.26, 7.37, 26.63], [1.05, 4.21, 26.68], [1.06, 4.22, 24.36], [-5.26, 7.37, 24.36], [-5.27, 7.38, 22.1], [1.05, 4.24, 22.04], [0.91, 4.21, 19.84], [-5.29, 7.35, 19.55], [-4.21, 9.48, 28.88], [-2.1, 8.42, 28.95], [-2.1, 8.43, 26.63], [-4.21, 9.48, 26.68], [-4.2, 9.48, 24.36], [-2.1, 8.43, 24.36], [-2.1, 8.43, 22.11], [-4.23, 9.48, 22.04], [-4.19, 9.34, 19.84], [-2.1, 8.43, 19.76], [-1.05, 10.53, 28.88], [1.06, 9.47, 28.95], [1.06, 9.48, 26.63], [-1.05, 10.53, 26.68], [-1.05, 10.53, 24.36], [1.06, 9.48, 24.36], [1.06, 9.48, 22.1], [-1.06, 10.53, 22.08], [-1.13, 10.56, 19.91], [1.09, 9.5, 19.55], [-6.31, 5.27, 28.88], [-4.21, 4.21, 28.95], [-4.2, 4.22, 26.63], [-6.31, 5.27, 26.68], [-6.31, 5.27, 24.36], [-4.2, 4.22, 24.36], [-4.21, 4.22, 22.1], [-6.31, 5.28, 22.08], [-6.29, 5.35, 19.91], [-4.21, 4.22, 19.64], [-3.15, 6.32, 28.88], [-1.05, 5.27, 28.95], [-1.05, 5.27, 26.63], [-3.15, 6.32, 26.68], [-3.15, 6.32, 24.36], [-1.05, 5.27, 24.36], [-1.05, 5.28, 22.1], [-3.14, 6.32, 22.08], [-3.08, 6.3, 19.91], [-1.07, 5.3, 19.55], [0.0, 7.37, 28.88], [2.11, 6.32, 28.95], [2.11, 6.32, 26.63], [0.0, 7.37, 26.68], [0.0, 7.37, 24.36], [2.11, 6.32, 24.36], [2.11, 6.32, 22.15], [0.03, 7.37, 22.04], [-0.01, 7.52, 19.84], [2.11, 6.32, 18.87], [-2.1, 3.16, 28.88], [0.0, 2.11, 28.95], [0.0, 2.11, 26.63], [-2.1, 3.16, 26.68], [-2.1, 3.16, 24.36], [0.0, 2.11, 24.36], [0.0, 2.12, 22.11], [-2.1, 3.15, 22.08], [-2.13, 3.09, 19.91], [0.0, 2.11, 19.76]], "relaxed_positions_A": [[-2.11, 6.32, 7.02], [-2.11, 4.21, 6.89], [-4.22, 6.32, 6.89], [-4.21, 6.32, 8.91], [-2.11, 4.2, 8.91], [-4.21, 4.21, 9.08], [-2.11, 6.32, 11.18], [-2.12, 4.22, 11.1], [-4.21, 6.32, 11.1], [-4.23, 6.32, 13.22], [-2.11, 4.23, 13.22], [-4.21, 4.21, 13.26], [-2.14, 6.35, 15.33], [-2.05, 4.23, 15.3], [-4.23, 6.37, 15.3], [-4.49, 6.26, 17.47], [-2.17, 4.48, 17.47], [-4.21, 4.21, 16.99], [-2.11, 10.53, 7.02], [-2.11, 8.42, 6.89], [-4.22, 10.53, 6.89], [-4.21, 10.53, 8.91], [-2.11, 8.41, 8.91], [-4.21, 8.42, 9.08], [-2.11, 10.53, 11.18], [-2.12, 8.42, 11.1], [-4.21, 10.52, 11.1], [-4.21, 10.53, 13.2], [-2.11, 8.42, 13.21], [-4.21, 8.42, 13.23], [-2.08, 10.5, 15.33], [-2.11, 8.42, 15.29], [-4.2, 10.51, 15.28], [-4.34, 10.66, 17.38], [-2.11, 8.43, 17.5], [-4.13, 8.48, 17.24], [-6.31, 6.32, 7.02], [-6.32, 4.21, 6.89], [-0.01, 2.11, 6.89], [-0.0, 2.11, 8.91], [-6.32, 4.2, 8.91], [-0.0, 0.01, 9.08], [-6.32, 6.32, 11.18], [-6.32, 4.22, 11.1], [-0.01, 2.11, 11.1], [-0.01, 2.11, 13.21], [-6.32, 4.2, 13.21], [-8.42, 4.21, 13.23], [-6.35, 6.29, 15.34], [-6.38, 4.2, 15.3], [-0.01, 2.1, 15.29], [0.01, 2.12, 17.51], [-6.26, 3.94, 17.47], [-0.07, 0.1, 17.26], [2.1, 6.32, 7.02], [2.1, 4.21, 6.89], [-0.01, 6.32, 6.89], [-0.0, 6.32, 8.91], [-6.32, 8.41, 8.91], [-0.0, 4.21, 9.08], [2.1, 6.32, 11.18], [2.09, 4.22, 11.1], [-0.01, 6.32, 11.1], [-0.02, 6.32, 13.2], [-6.32, 8.41, 13.19], [-0.01, 4.21, 13.23], [2.1, 6.32, 15.28], [2.09, 4.2, 15.27], [-0.01, 6.33, 15.28], [0.12, 6.18, 17.38], [-6.19, 8.55, 17.38], [0.05, 4.13, 17.24], [-2.11, 2.12, 7.02], [2.1, 8.42, 6.89], [-4.22, 2.11, 6.89], [-4.21, 2.11, 8.91], [2.1, 8.41, 8.91], [-0.0, 8.42, 9.08], [-2.11, 2.11, 11.18], [2.09, 8.42, 11.1], [-4.21, 2.11, 11.1], [-4.2, 2.11, 13.22], [2.1, 8.43, 13.2], [-0.01, 8.42, 13.23], [-2.08, 2.14, 15.33], [2.11, 8.43, 15.28], [0.01, 10.47, 15.3], [-3.94, 2.16, 17.47], [1.96, 8.29, 17.38], [-0.1, 8.36, 17.25], [3.16, 8.43, 28.89], [-3.16, 11.58, 28.96], [-3.16, 11.58, 26.64], [3.15, 8.42, 26.69], [3.16, 8.43, 24.37], [-3.16, 11.58, 24.37], [-3.17, 11.57, 22.1], [3.15, 8.4, 22.04], [3.3, 8.47, 19.84], [-3.13, 11.57, 19.54], [1.05, 4.22, 28.89], [-5.26, 7.37, 28.96], [-5.26, 7.37, 26.64], [1.05, 4.21, 26.69], [1.05, 4.22, 24.37], [-5.26, 7.37, 24.37], [-5.27, 7.38, 22.1], [1.06, 4.24, 22.04], [0.91, 4.17, 19.85], [-5.27, 7.35, 19.54], [-4.21, 9.48, 28.89], [-2.1, 8.42, 28.96], [-2.1, 8.43, 26.64], [-4.21, 9.48, 26.69], [-4.21, 9.48, 24.37], [-2.1, 8.43, 24.37], [-2.1, 8.43, 22.11], [-4.23, 9.49, 22.04], [-4.17, 9.33, 19.85], [-2.11, 8.43, 19.73], [-1.05, 10.53, 28.89], [1.05, 9.47, 28.96], [1.05, 9.48, 26.64], [-1.05, 10.53, 26.69], [-1.05, 10.53, 24.37], [1.05, 9.48, 24.37], [1.06, 9.47, 22.1], [-1.06, 10.54, 22.08], [-1.13, 10.55, 19.91], [1.07, 9.5, 19.53], [-6.31, 5.27, 28.89], [-4.21, 4.21, 28.96], [-4.21, 4.22, 26.64], [-6.31, 5.27, 26.69], [-6.31, 5.27, 24.37], [-4.21, 4.22, 24.37], [-4.21, 4.22, 22.12], [-6.3, 5.28, 22.08], [-6.29, 5.34, 19.91], [-4.21, 4.22, 19.65], [-3.16, 6.32, 28.89], [-1.05, 5.27, 28.96], [-1.05, 5.27, 26.64], [-3.16, 6.32, 26.69], [-3.16, 6.32, 24.37], [-1.05, 5.27, 24.37], [-1.04, 5.28, 22.1], [-3.15, 6.31, 22.08], [-3.08, 6.3, 19.9], [-1.07, 5.28, 19.53], [-0.0, 7.37, 28.89], [2.1, 6.32, 28.96], [2.1, 6.32, 26.64], [-0.0, 7.37, 26.69], [-0.0, 7.37, 24.37], [2.1, 6.32, 24.37], [2.1, 6.32, 22.15], [0.02, 7.37, 22.04], [-0.05, 7.52, 19.85], [2.1, 6.32, 18.86], [-2.1, 3.16, 28.89], [-0.0, 2.11, 28.96], [0.0, 2.11, 26.64], [-2.11, 3.16, 26.69], [-2.1, 3.16, 24.37], [-0.0, 2.11, 24.37], [-0.0, 2.11, 22.11], [-2.11, 3.15, 22.08], [-2.13, 3.09, 19.9], [0.0, 2.11, 19.73]], "largest_force_eV_per_A": 0.077}, "run_times": ["structure search with the learned potential PET-MAD and D3 (170 atoms): 238 s on 16 vCPUs (AMD EPYC).", "r²SCAN+rVV10 relaxation of a slab in our DFT code, 3 runs (80 to 170 atoms): 50 to 544 s each on 16 vCPUs (AMD EPYC).", "r²SCAN+rVV10 single point of a slab in our DFT code, 3 runs (80 to 170 atoms): 42 to 542 s each on 16 vCPUs (AMD EPYC, Intel Xeon)."]}